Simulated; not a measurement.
{"formula": "AlTi4N3", "space_group": "P6_3/mmc", "property": "relaxed structure and ground state", "method": {"name": "optB86b-vdW", "program": "VASP 6.6.1", "in_general": "The crystal is relaxed with density functional theory in VASP, a plane-wave PAW code, using optB86b-vdW, a nonlocal van der Waals functional, with spin. DFT starts from a learned potential's guess (PET-MAD or PET-OMat) where that lies near the starting structure, and from the starting structure too where the guess goes far. A few collinear magnetic orders are tried wherever a moment survives, and the relaxation keeps the starting symmetry unless such an order lowers it. All this is at 0 K, for perfectly ordered crystals, without zero-point energy, spin–orbit coupling or a Hubbard U. VASP gives the energies, forces and stresses, and our own optimiser moves the atoms and the cell, with the stress corrected for the finite cutoff."}, "structure": {"cell": {"a": 2.977, "c": 23.363}, "sites": [["Al", "2c", "1/3", "2/3", 0.25], ["Ti", "4e", 0, 0, 0.1542], ["Ti", "4f", "1/3", "2/3", 0.0537], ["N", "2a", 0, 0, 0], ["N", "4f", "1/3", "2/3", 0.6055]], "relaxed_in": "optB86b-vdW", "starting_structure": "a measured one from the Crystallography Open Database", "before_relaxation": {"space_group": "P6_3/mmc", "cell": {"a": 2.991, "c": 23.396}, "sites": [["Al", "2c", "1/3", "2/3", 0.25], ["Ti", "4e", 0, 0, 0.1547], ["Ti", "4f", "1/3", "2/3", 0.0542], ["N", "2a", 0, 0, 0], ["N", "4f", "1/3", "2/3", 0.605]]}}, "values": {"volume_Å3_per_atom": 11.21, "density_g_per_cm3": 4.82, "formation_energy_eV_per_atom": -1.644, "band_gap_eV": 0.0, "magnetic_order": "none"}, "measured": ["Measured at an unlisted temperature: a = 2.991 Å and c = 23.396 Å (Rawn et al., Materials Research Bulletin 35, 1785, 2000; COD 1526338). The relaxed volume is 1.1% smaller. In the measured cell, the relaxed fractional coordinates put every atom within 0.02 Å of its measured place."], "notes_on_the_results": {"notes": ["Relaxed AlTi₄N₃: space group P6_3/mmc, 16 atoms in the primitive cell, 11.21 Å³ per atom, 4.82 g/cm³", "Neighbours: Al has 6 Ti at 2.82 Å and 6 Al at 2.98 Å [anticuboctahedron]. Ti1 has 3 N at 2.06 Å, 3 Al at 2.82 Å and 9 Ti (3 at 2.91 and 6 at 2.98 Å). Ti2 has 6 N (3 at 2.10 and 3 at 2.13 Å) and 12 Ti (3 at 2.91, 6 at 2.98 and 3 at 3.04 Å) [TiN₆ octahedron]. N1 has 6 Ti at 2.13 Å. N2 has 6 Ti (3 at 2.06 and 3 at 2.10 Å).", "Formation energy: −1.644 eV per atom, from fcc Al (space group Fm-3m), ω-Ti (space group P6/mmm; optB86b-vdW puts this form 11 meV per atom lower than hcp Ti) and N₂ molecules.", "Magnetism: no moments. No lower state came from starting with parallel spins.", "Band gap (optB86b-vdW): none, as the valence and conduction bands overlap, by at least 0.35 eV. The density of states at the Fermi level, averaged over about 0.1 eV, is 0.15 per eV per atom."]}, "run_times": {"this_calculation": ["VASP, optB86b-vdW single point, 4 runs (16 atoms): from 69 s (242 k-points, light settings) to 3.4 min (242 k-points, spin-polarised, light settings) on 32 vCPUs, summing to 7.9 min.", "The learned potential PET-OMat, finite-difference Hessian to precondition DFT's relaxation (16 atoms): 10 s on 4 vCPUs (Intel Xeon).", "VASP, optB86b-vdW relaxation (16 atoms, 200 k-points, 3 steps): 6.0 min on 32 vCPUs (Intel Xeon).", "VASP, optB86b-vdW single point with band energies (16 atoms, 338 k-points, bands at 383 k-points): 15 min on 32 vCPUs (Intel Xeon).", "Together these used 15 vCPU-hours."]}}